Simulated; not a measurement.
{"formula": "Ca2MgCr2O8·2H2O", "space_group": "P-1", "property": "relaxed structure and formation energy", "method": {"name": "r²SCAN+U (U = 1 eV on Cr)", "program": "dft", "known_error": "On oxides and halides with a U in our tests, it missed measured formation enthalpies by 0.03 eV per atom and volumes by 1% on average. Its competing phases and elements may have used any of our builds. Put on one zero, their energies agreed within 0.13 meV per atom in nine of ten, but about one magnetic run in fifty ended in another state."}, "notes": ["The hull is built from a list of measured and predicted phases of these elements, in the same method. Most of those were relaxed by a learned potential and then loosely by DFT, which in a few left the potential's cell as it was.", "The energies of the metals with a U, and of O₂, F₂ and Cl₂, each have a shift that is fitted to measured formation enthalpies.", "The formation energy leaves out zero-point energy, which matters with so much hydrogen.", "A label such as O1 counts that element's sites, in the structure's order.", "Our list of phases has no other structure of this formula, so none was compared.", "r²SCAN+U can choose the wrong magnetic order, or give one to a crystal that really has none."], "caution": "Some of these results are doubtful; see the notes after them.", "values": {"formation_energy_eV_per_atom": -2.129, "energy_above_hull_meV_per_atom": 47, "band_gap_eV": 0.66, "gap_is_direct": false, "least_direct_gap_eV": 0.69, "density_g_per_cm3": 3.14, "volume_Å3_per_atom": 10.38, "magnetic_order": "ferromagnetic", "kind_of_order_is_decided_in_this_method": false, "net_moment_μB_per_formula_unit": 2.0, "dimensions_of_bonding": 3, "is_polar": false, "nearest_neighbours_Å": {"O–H": 1.0, "Cr–O": 1.66, "Mg–O": 2.03, "Ca–O": 2.35}, "neighbours": {"Ca": "8 O at 2.35 to 2.70 Å", "Mg": "6 O (2 at 2.03, 2 at 2.11 and 2 at 2.12 Å) [MgO₆ octahedron, angles 85 to 95°]", "Cr": "4 O at 1.66 to 1.73 Å [CrO₄ tetrahedron, angles 101 to 117°]", "O1 and O5": "1 Cr at 1.71 to 1.73 Å, 1 Mg at 2.11 to 2.12 Å and 2 Ca at 2.42 to 2.70 Å", "O2": "2 H at 1.00 Å (106° apart), 1 Mg at 2.03 Å and 1 Ca at 2.42 Å", "O3": "2 H at 1.57 and 1.60 Å (bonded to other atoms), 1 Cr at 1.70 Å and 1 Ca at 2.35 Å", "O4": "1 Cr at 1.66 Å and 2 Ca at 2.44 and 2.52 Å", "H1 and H2": "1 O at 1.00 Å, facing 1 O at 1.57 to 1.60 Å (O–H···O 171 to 172°)"}, "shortest_distances_of_other_pairs_Å": {"Ca–Cr": 3.22, "Mg–Cr": 3.36, "Ca–Mg": 3.54}, "lowest_mixture_of_other_formulas": [{"formula": "CaCrO4", "space_group": "I4_1/amd", "share_of_atoms": 0.421, "formation_energy_eV_per_atom": -2.456, "structure_is_from": "the Materials Project"}, {"formula": "Mg(OH)2", "space_group": "P-3m1", "share_of_atoms": 0.219, "formation_energy_eV_per_atom": -1.93, "structure_is_from": "the Materials Project"}, {"formula": "Ca(OH)2", "space_group": "P-3m1", "share_of_atoms": 0.175, "formation_energy_eV_per_atom": -2.077, "structure_is_from": "the Materials Project"}, {"formula": "Cr(OH)3", "space_group": "R-3", "share_of_atoms": 0.123, "formation_energy_eV_per_atom": -1.577, "structure_is_by_analogy": true}, {"formula": "MgCr2O4", "space_group": "Fd-3m", "share_of_atoms": 0.061, "formation_energy_eV_per_atom": -2.621, "structure_is_from": "the Materials Project"}], "energy_above_that_mixture_meV_per_atom": 47}, "structure": {"cell": {"a": 5.551, "b": 5.867, "c": 6.96, "alpha": 107.97, "beta": 96.84, "gamma": 109.28}, "sites": [["Ca", "2i", 0.3444, 0.6989, 0.2272], ["Mg", "1a", 0, 0, 0], ["Cr", "2i", 0.3323, 0.6635, 0.7537], ["O", "2i", 0.0747, 0.6619, 0.8717], ["O", "2i", 0.0773, 0.9548, 0.2752], ["O", "2i", 0.2879, 0.3518, 0.6162], ["O", "2i", 0.355, 0.8446, 0.6091], ["O", "2i", 0.3983, 0.2446, 0.0489], ["H", "2i", 0.0752, 0.1578, 0.6884], ["H", "2i", 0.1625, 0.1191, 0.4006]], "relaxed_in": "r²SCAN+U (U = 1 eV on Cr)", "before_relaxation": {"source": "a calculated one from the Open Quantum Materials Database", "space_group": "P-1", "cell": {"a": 5.476, "b": 5.779, "c": 6.829, "alpha": 107.58, "beta": 97.04, "gamma": 108.88}, "sites": [["Ca", "2i", 0.3426, 0.6946, 0.2232], ["Mg", "1a", 0, 0, 0], ["Cr", "2i", 0.3318, 0.6672, 0.7488], ["O", "2i", 0.0689, 0.6592, 0.8703], ["O", "2i", 0.0749, 0.9498, 0.2746], ["O", "2i", 0.2893, 0.3498, 0.6049], ["O", "2i", 0.347, 0.8543, 0.6019], ["O", "2i", 0.396, 0.2445, 0.0461], ["H", "2i", 0.0794, 0.1644, 0.6854], ["H", "2i", 0.1643, 0.12, 0.4032]]}}, "notes_on_the_results": {"notes": ["DFT reaches this structure both by itself and after a learned potential has taken the relaxation's first steps. No distortion of lower symmetry was looked for, except any that an order of spins or orbitals brings, so the crystal may be unstable against one.", "Another state ties with parallel spins, which are shown by convention.", "The lowest orders that were compared lie within 1 meV per magnetic atom of each other, so in this method the crystal would order only below about 10 K, if at all, unless other pairs of spins couple more strongly.", "Through its 8 O, Ca shares edges with 3 Ca, 2 Mg and 2 Cr, and corners with 1 Mg and 3 Cr. Through its 6 O, Mg shares edges with 4 Ca, and corners with 2 Ca and 4 Cr. Through its 4 O, Cr shares edges with 2 Ca, and corners with 3 Ca and 2 Mg.", "The formation energy is relative to fcc Ca, hcp Mg, Cr's fitted energy, O₂'s fitted energy and H₂ molecules.", "The magnetic order is undecided, since the lowest states are too close to rank with confidence.", "The gap depends on the order: in r²SCAN+U and on the same k-points, another state, with opposed spins and no net moment, has a gap that is 0.13 eV wider.", "Occupations of the d shells' natural orbitals, out of 1 for each spin, with U = 1 eV on Cr: Cr, majority 0.97, 0.43, 0.42 × 2, 0.37 and minority 0.39, 0.38, 0.36, 0.33, 0.25.", "The electrons with a U may settle in several states, and this is the lowest that a search found in this cell.", "The band gap is indirect, from the zone-boundary point k = (0.5, 0, −0.5) to a point near k = (0.13, 0.24, −0.32). Both edges of the gap belong to the majority spin. The least direct gap within one spin lies at a point near k = (0.19, 0.25, −0.41). Here k is in the reciprocal axes of the conventional cell.", "In our tests on oxides of tetravalent or pentavalent Cr, so narrow a gap in r²SCAN with a U was typically a quarter of HSE06's. So it may be several times too narrow, though the only one that we could set against measurement was too wide."]}, "run_times": {"relaxation_and_ground_state": ["The learned potential PET-OMat, first guess at the structure, which DFT may not use (19 atoms): 13 s on 4 vCPUs (AMD EPYC).", "r²SCAN+U single point, 30 runs (spin-polarised): from 5 s (19 atoms, 48 k-points) to 51 s (38 atoms, 120 k-points) on 16 vCPUs, summing to 9.2 min.", "r²SCAN+U single point, 3 runs (19 atoms, light settings): from 12 s (36 k-points, spin-polarised) to 19 s (75 k-points) on 4 vCPUs (Intel Xeon), summing to 49 s.", "r²SCAN+U search for the lowest filling of the orbitals, 3 runs (19 atoms, 18 k-points, spin-polarised, light settings): 19 s to 3.3 min each on 4 vCPUs (Intel Xeon), summing to 6.8 min.", "r²SCAN+U relaxation, 2 runs (19 atoms, spin-polarised): 23 s (60 k-points, 7 steps) and 46 s (100 k-points, 8 steps) on 16 vCPUs (Intel Xeon).", "r²SCAN+U single point with band energies, 2 runs (19 atoms, 240 k-points, spin-polarised): 27 s (bands at 75 k-points) and 40 s (bands at 366 k-points) on 16 vCPUs (Intel Xeon).", "Together these used 3.6 vCPU-hours."]}}